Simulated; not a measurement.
{"formula": "HgZnTe2", "space_group": "Pna2_1", "property": "band gap", "method": {"name": "HSE06, without phonons or spin–orbit coupling, but for the values that name the coupling", "program": "dft", "known_error": "In our tests on 150 semiconductors to which it gave 1 to 4 eV, HSE06 missed the measured gap by 0.3 eV on average, and was up to about 1 eV too narrow in ionic ones."}, "notes": ["The change that spin–orbit coupling makes to the gap is from HSE06 made self-consistent with it.", "In our tests on 16 gaps under 4 eV, HSE06 with the coupling was 0.2 eV narrower than measured on average, and it can be 1 eV narrower in an ionic crystal.", "The remaining notes are on the crystal's structure and ground state.", "The ground state's two gaps alone don't show whether spin–orbit coupling has inverted the bands."], "values": {"band_gap_eV": 1.09, "gap_type": "direct", "valence_top_at": "Γ", "conduction_bottom_at": "Γ", "least_direct_gap_eV": 1.09, "band_gap_with_spin_orbit_eV": 0.78, "least_direct_gap_with_spin_orbit_eV": 0.78}, "structure": {"cell": {"a": 7.673, "b": 8.883, "c": 7.317}, "sites": [["Hg", "4a", 0.0865, 0.1242, 0], ["Zn", "4a", 0.079, 0.6255, 0.0032], ["Te", "4a", 0.0714, 0.6139, 0.6428], ["Te", "4a", 0.0948, 0.1362, 0.6148]], "relaxed_in": "r²SCAN+rVV10", "starting_structure": "a calculated one from the Alexandria database"}, "ground_state": {"method": "r²SCAN+rVV10", "program": "dft", "energy_above_hull_meV_per_atom": 8, "band_gap_eV": 0.64, "band_gap_with_spin_orbit_eV": 0.38, "magnetic_order": "none"}, "notes_on_the_results": {"notes": ["The remaining notes are on the crystal's structure and ground state.", "Another structure of this formula, one built by analogy in space group I-42d, lies 5 meV per atom below the crystal."]}, "run_times": {"this_property": ["HSE06 single point with band energies (16 atoms, 36 k-points, bands at 1 k-point): 27 s on 32 vCPUs (AMD EPYC).", "HSE06 single point with band energies (16 atoms, 3×3×3 k-mesh, bands at 2 k-points): 44 s on 16 vCPUs (AMD EPYC).", "HSE06 single point (16 atoms, 8 k-points): 15 s on 16 vCPUs (AMD EPYC).", "HSE06+SOC single point (16 atoms, 3×3×3 k-mesh): 2.5 min on 32 vCPUs (AMD EPYC).", "Together these used 1.8 vCPU-hours."]}}